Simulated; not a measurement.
{"formula": "BaNbO2(AsO4)", "space_group": "P2_1/c", "property": "band gap under pressure", "method": {"name": "r²SCAN, from cells of slightly less and more volume with the shape and atoms relaxed, at 0 K", "program": "dft", "known_error": "In our tests of r²SCAN on nine mostly stiff crystals without moments, the gap's dE/d ln V was on average 1.0 eV from the measured one and its dE/dP 7 meV per GPa, though a soft crystal's error per GPa can be many times that."}, "notes": ["The remaining notes are on the crystal's structure and ground state.", "In a wide-gap oxide of Ti, V, Nb, Ta, Mo or W, the gap in r²SCAN is typically 0 to 15% below the measured edge of absorption, by our tests."], "caution": "Some of these results are doubtful; see the notes after them.", "values": {"gap_slope_with_pressure_meV_per_GPa": -9.6, "gap_slope_with_log_volume_eV": 0.57, "least_direct_gap_slope_with_log_volume_eV": 0.29, "hydrostatic_bulk_modulus_GPa": 59.0}, "structure": {"cell": {"a": 5.97, "b": 10.432, "c": 9.033, "beta": 91.77}, "sites": [["Ba", "4e", 0.1283, 0.1959, 0.4267], ["Nb", "4e", 0.3489, 0.5955, 0.4095], ["As", "4e", 0.3388, 0.6046, 0.7884], ["O", "4e", 0.0851, 0.6491, 0.3356], ["O", "4e", 0.1224, 0.5677, 0.8898], ["O", "4e", 0.2574, 0.6592, 0.6167], ["O", "4e", 0.3299, 0.0749, 0.9665], ["O", "4e", 0.4881, 0.0352, 0.2756], ["O", "4e", 0.4924, 0.2205, 0.6357]], "relaxed_in": "r²SCAN", "starting_structure": "a guess, made by putting other elements into another crystal's structure, and relaxing or resizing it with learned potentials"}, "ground_state": {"method": "r²SCAN", "program": "dft", "energy_above_hull_meV_per_atom": 0, "band_gap_eV": 4.14, "magnetic_order": "none"}, "notes_on_the_results": {"notes": ["With 2% less and more volume (steps of 0.02 in ln V), and the shape and atoms relaxed, the pressure changes by +1.23 and −1.13 GPa, which is a bulk modulus of 59.0 GPa. Each 1% of volume changes a by 0.77%, b by 0.05% and c by 0.19%, and the angles too.", "The r²SCAN gap changes by −11 meV when squeezed and by +12 meV when stretched, so dE/d ln V is 0.57 eV and dE/dP is −9.6 meV per GPa.", "The least direct gap changes by −5 meV when squeezed and by +6 meV when stretched, so its dE/d ln V is 0.29 eV and its dE/dP is −4.9 meV per GPa.", "A slope of under 1 eV in the volume is within the method's error, so even its sign is unsure."]}, "run_times": {"this_property": ["r²SCAN relaxation in a fixed cell, 9 runs (36 atoms, 64 k-points): from 45 s (4 steps) to 2.6 min (8 steps) on 16 vCPUs, summing to 12 min.", "r²SCAN single point with band energies, 3 runs (36 atoms, bands at 73 k-points): from 28 s to 1.9 min (both of those: 24 k-points) on 16 vCPUs, summing to 2.9 min.", "Together these used 4.1 vCPU-hours."]}}